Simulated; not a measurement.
{"formula": "Ti2VAu", "space_group": "Ama2", "property": "electric field gradients and quadrupole couplings", "method": {"name": "r²SCAN", "program": "dft", "known_error": "These runs use the DFT code's usual PAW data, as the ground state did."}, "notes": ["The gradients are for atoms at rest. Vzz is the tensor's principal value of largest size. A coupling is the size of eQVzz/h, for the isotope's tabulated quadrupole moment Q (Stone, IAEA, INDC(NDS)-0833, 2021). A site's number counts its element's sites in the structure's order.", "Spin–orbit coupling is left out, which can move the gradients at and beside Au. In our tests it moved some heavy elements' by next to nothing, and Bi's in Bi₂Se₃ by over half.", "The gradients are those of the magnetic state, whose order, uneven filling of the orbitals or slight distortion can give a site a gradient or an asymmetry that the structure's symmetry forbids. Where it makes a site's atoms differ, the largest is given. An NQR line leaves out the hyperfine field of that order, which would split it.", "The remaining notes are on the crystal's structure and ground state.", "r²SCAN can give a metal moments that are too large, or that the real one lacks, and can choose the wrong order."], "caution": "Some of these results are doubtful; see the notes after them.", "structure": {"cell": {"a": 5.013, "b": 7.155, "c": 7.099}, "sites": [["Ti", "4a", 0, 0, 0], ["Ti", "4b", 0.25, 0.1277, 0.3902], ["V", "4b", 0.25, 0.3786, 0.1399], ["Au", "4b", 0.25, 0.2581, 0.7598]], "relaxed_in": "r²SCAN", "starting_structure": "a calculated one from the Open Quantum Materials Database"}, "values": {"sites": {"Ti1": {"Vzz_1e21_V_per_m2": 3.08, "asymmetry": 0.03, "isotope": "49Ti", "quadrupole_coupling_size_MHz": 18.4, "highest_NQR_line_MHz": 3.94}, "Ti2": {"Vzz_1e21_V_per_m2": 2.47, "asymmetry": 0.05, "isotope": "49Ti", "quadrupole_coupling_size_MHz": 14.7, "highest_NQR_line_MHz": 3.16}, "V": {"Vzz_1e21_V_per_m2": 3.98, "asymmetry": 0.08, "isotope": "51V", "quadrupole_coupling_size_MHz": 5.01, "highest_NQR_line_MHz": 1.07}, "Au": {"Vzz_1e21_V_per_m2": 3.41, "asymmetry": 0.69, "Vzz_axis": "at 88° to its shortest bond (to Ti)", "isotope": "197Au", "quadrupole_coupling_size_MHz": 45.1, "highest_NQR_line_MHz": 24.3}}}, "ground_state": {"method": "r²SCAN", "program": "dft", "energy_above_hull_meV_per_atom": 0, "magnetic_order": "antiferromagnetic"}, "notes_on_the_results": {"notes": ["By Löwdin's projections in the DFT code, Au's d orbitals hold 9.45 electrons, and dxy + dx²−y² − (dxz + dyz)/2 − dz² is 0.00, with z along the axis of Vzz. These counts move charge from anions to cations, so they compare only between sites with like neighbours, and to about 0.03 electron. A positive imbalance makes Vzz more positive, but uneven p orbitals, which aren't counted, often outweigh it.", "The gradient at Au is less sure than the known error says. Those of linear gold(I) were 11 to 38% too small, and those of square-planar gold(III) up to 1.9 mm/s off, most of all where the measured one is near zero.", "At Ti1, Ti2 and V, a coarser mesh of k-points may change the gradient by up to a quarter, or by 0.04 × 10²¹ V/m² where it is small."]}, "run_times": {"this_property": ["r²SCAN single point with electric field gradients (16 atoms, 756 k-points, spin-polarised): 3.4 min on 16 vCPUs (Intel Xeon).", "r²SCAN single point with electric field gradients on a coarser k-mesh as a check (16 atoms, 350 k-points, spin-polarised): 2.1 min on 16 vCPUs (Intel Xeon).", "r²SCAN single point (16 atoms, 350 k-points, spin-polarised): 78 s on 16 vCPUs (AMD EPYC).", "Together these used 1.8 vCPU-hours."]}}